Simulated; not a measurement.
{"formula": "C8H14Cl2N10", "space_group": "P-1", "property": "relaxed structure and formation energy", "method": {"name": "r²SCAN+rVV10", "program": "dft", "known_error": "On molecular and organic crystals with hydrogen in our tests, none with a Hubbard U, it put 14 formation energies 0.1 eV per atom below their measured enthalpies, and made volumes 5% too small, on average. Its competing phases and elements may have used any of our builds. Put on one zero, their energies agreed within 0.13 meV per atom in nine of ten, but about one magnetic run in fifty ended in another state."}, "notes": ["The hull is built from a list of measured and predicted phases of these elements, in the same method. Most of those were relaxed by a learned potential and then loosely by DFT, which in a few left the potential's cell as it was.", "The formation energy leaves out zero-point energy, which matters with so much hydrogen, and in our tests those of compounds rich in N–H bonds lay 0.06 to 0.19 eV per atom below their measured enthalpies.", "The cohesive energy is relative to free atoms, and not to free molecules.", "An organic compound can lie far above the hull and still keep, since its bonds change only over high barriers.", "The groups are judged by their atoms' distances, and leave out bonds to metals.", "A label such as C1 counts that element's sites, in the structure's order.", "The formation energy is relative to graphite, H₂ molecules, N₂ molecules and Cl₂ molecules.", "Our list of phases has no other structure of this formula, so none was compared.", "In a crystal of molecules, the gap in r²SCAN+rVV10 was typically 35 to 45% narrower than by G₀W₀ in our tests."], "values": {"formation_energy_eV_per_atom": -0.123, "energy_above_hull_meV_per_atom": 231, "cohesive_energy_eV_per_atom": 4.39, "band_gap_eV": 2.18, "gap_is_direct": false, "least_direct_gap_eV": 2.34, "density_g_per_cm3": 1.71, "volume_Å3_per_atom": 9.2, "magnetic_order": "none", "covalent_groups_of_non_metals_per_formula_unit": {"C8H14N10": 1}, "dimensions_of_bonding": 0, "is_polar": false, "nearest_neighbours_Å": {"H–N": 1.02, "C–H": 1.08, "C–N": 1.32, "H–Cl": 2.28}, "neighbours": {"C1": "3 N (1 at 1.32, 1 at 1.34 and 1 at 1.36 Å)", "C2 and C4": "1 H at 1.08 Å and 2 C at 1.35 to 1.43 Å (C–C–C 121 to 127°)", "C3": "2 N at 1.32 and 1.39 Å and 1 C at 1.43 Å", "H1, H3, H6 and H7": "1 N at 1.02 to 1.03 Å, facing 1 Cl at 2.28 to 2.43 Å (N–H···Cl 132 to 162°)", "H2 and H5": "1 C at 1.08 Å", "H4": "1 N at 1.02 Å, facing 1 N at 2.25 Å (N–H···N 155°)", "N1": "2 C at 1.36 and 1.39 Å and 1 N at 1.39 Å", "N2": "2 H at 1.02 Å (119° apart) and 1 C at 1.32 Å", "N3": "1 H at 1.03 Å, 1 C at 1.34 Å and 1 N at 1.37 Å (C–N–N 112°)", "N4": "2 H at 1.03 Å (108° apart) and 1 N at 1.39 Å", "N5": "1 C at 1.32 Å and 1 N at 1.37 Å (C–N–N 106°)", "Cl": "3 H (2 at 2.28 and 1 at 2.29 Å)"}, "lowest_mixture_of_other_formulas": [{"formula": "C3H6N6", "space_group": "P2_1/c", "share_of_atoms": 0.441, "formation_energy_eV_per_atom": -0.23}, {"formula": "NH4Cl", "space_group": "P-43m", "share_of_atoms": 0.353, "formation_energy_eV_per_atom": -0.706, "structure_is_from": "the Materials Project"}, {"formula": "C", "share_of_atoms": 0.147}, {"formula": "N2", "space_group": "P4_2/mnm", "share_of_atoms": 0.059, "formation_energy_eV_per_atom": -0.047, "structure_is_from": "the Materials Project"}], "energy_above_that_mixture_meV_per_atom": 231}, "measured": ["Measured at 173 K: a = 6.496 Å, b = 7.198 Å, c = 8.464 Å, α = 99.40°, β = 105.66° and γ = 116.19° (Centore et al., Crystal Growth & Design, 2013; COD 4510650). The relaxed volume is 3.2% smaller. In the measured cell, the relaxed fractional coordinates put every atom but H within 0.04 Å of its measured place, and every H within 0.26 Å. A measured place of H is often rough, above all where it was found with X-rays, which hardly see H and put it too near the atom that it is bonded to.", "Measured: volume 9.63 Å³/atom (293 K, diffraction)."], "structure": {"cell": {"a": 6.448, "b": 7.008, "c": 8.452, "alpha": 99.04, "beta": 105.66, "gamma": 116.19}, "sites": [["C", "2i", 0.0137, 0.2934, 0.0966], ["C", "2i", 0.0226, 0.9687, 0.4246], ["C", "2i", 0.1469, 0.2055, 0.896], ["C", "2i", 0.1643, 0.1364, 0.7343], ["H", "2i", 0.0702, 0.6164, 0.6984], ["H", "2i", 0.2132, 0.013, 0.4438], ["H", "2i", 0.2597, 0.7602, 0.2843], ["H", "2i", 0.3045, 0.7149, 0.9041], ["H", "2i", 0.3511, 0.1716, 0.7485], ["H", "2i", 0.3568, 0.3853, 0.2981], ["H", "2i", 0.3924, 1.0084, 0.2556], ["N", "2i", 0.0531, 0.7872, 0.077], ["N", "2i", 0.1286, 0.6735, 0.8298], ["N", "2i", 0.2447, 0.3286, 0.1689], ["N", "2i", 0.2839, 0.8385, 0.1922], ["N", "2i", 0.3296, 0.2757, 0.0464], ["Cl", "2i", 0.3384, 0.6569, 0.5268]], "relaxed_in": "r²SCAN+rVV10", "before_relaxation": {"source": "a measured one from the Crystallography Open Database", "space_group": "P-1", "cell": {"a": 6.496, "b": 7.198, "c": 8.464, "alpha": 99.4, "beta": 105.66, "gamma": 116.19}, "sites": [["C", "2i", 0.0101, 0.2928, 0.096], ["C", "2i", 0.0222, 0.9686, 0.4238], ["C", "2i", 0.1436, 0.2053, 0.897], ["C", "2i", 0.1607, 0.1359, 0.7336], ["H", "2i", 0.077, 0.629, 0.726], ["H", "2i", 0.19, 0.011, 0.448], ["H", "2i", 0.27, 0.781, 0.263], ["H", "2i", 0.271, 0.708, 0.897], ["H", "2i", 0.326, 0.169, 0.754], ["H", "2i", 0.331, 0.373, 0.281], ["H", "2i", 0.367, 0.97, 0.244], ["N", "2i", 0.0559, 0.7878, 0.0774], ["N", "2i", 0.1311, 0.6735, 0.8316], ["N", "2i", 0.2389, 0.329, 0.1692], ["N", "2i", 0.2886, 0.8415, 0.1937], ["N", "2i", 0.3256, 0.2756, 0.047], ["Cl", "2i", 0.3414, 0.6572, 0.5261]]}}, "notes_on_the_results": {"notes": ["DFT reaches this structure both by itself and after a learned potential has taken the relaxation's first steps. No distortion of lower symmetry was looked for, except any that an order of spins or orbitals brings, so the crystal may be unstable against one.", "The strongest bonds, judged by their lengths, form separate C₈H₁₄N₁₀ groups and single Cl atoms, and the shortest contact between those is H–N at 2.25 Å. That joins two of one kind of part, and not parts of different kinds. Between atoms other than H it is N–Cl at 3.13 Å.", "No moments survive from a start with parallel spins.", "The band gap is indirect, from the zone-boundary point k = (0.5, 0, 0) to the zone-boundary point k = (0, 0.5, −0.5). The least direct gap lies at the zone-boundary point k = (−0.5, 0.5, 0.5). Here k is in the reciprocal axes of the conventional cell."]}, "run_times": {"relaxation_and_ground_state": ["The learned potential PET-MAD, first guess at the structure, which DFT may not use (34 atoms): 21 s on 4 vCPUs (AMD EPYC).", "r²SCAN+rVV10 single point, 2 runs (34 atoms, spin-polarised): 11 s (36 k-points) and 11 s (32 k-points) on 16 vCPUs (Intel Xeon).", "r²SCAN+rVV10 relaxation, 5 runs (34 atoms): from 17 s (32 k-points, 2 steps) to 34 s (140 k-points, 2 steps) on 16 vCPUs (Intel Xeon), summing to 2.0 min.", "r²SCAN+rVV10 single point with band energies, 2 runs (34 atoms, 32 k-points): 22 s (bands at 130 k-points) and 22 s (bands at 66 k-points) on 16 vCPUs (Intel Xeon).", "Together these used 51 vCPU-minutes."]}}